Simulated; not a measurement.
{"property": "XPS core-level shifts at a defect", "host": "In₀.₅Ga₀.₅As, with In and Ga in alternate (001) planes (the real alloy is mostly random)", "formula": "InGaAs2", "space_group": "P-4m2", "defect": "Sn on a site of In next to a vacancy of As", "symbol": "Sn_In–v_As(0)", "charge": 0, "series": ["Core-level shifts of Sn in In₀.₅Ga₀.₅As, with In and Ga in alternate (001) planes (the real alloy is mostly random)", "Core-level shifts of the host's atoms around a guest on a site of In next to a vacancy of As in In₀.₅Ga₀.₅As, with In and Ga in alternate (001) planes (the real alloy is mostly random)"], "method": "Every value is calculated by DFT, and not measured, in the plane-wave PAW program VASP 6.6.1. The cell has 216 sites, on a lattice from r²SCAN in our DFT code, with one mean-value k-point, a cutoff of 410 eV, a finer grid for the density than usual and the PAW files As_GW, Ga_GW, In and Sn_d. The In that gets a hole has In_d instead, whose d shell is in the valence, both with the hole and without, but not in the relaxation or the table of atoms. The start is the lowest state of this charge in an earlier search of many sites, shapes and spins, in r²SCAN and HSE06. Its relaxation is in the meta-GGA r²SCAN, as a closed shell. That state's bonds, charges and core levels are used to choose at most three atoms, within 5.5 Å of the defect. On that structure, r²SCAN, the screened hybrid HSE06 and the GGA PBEsol give each one's binding energy as the difference of two total energies (ΔSCF), without and with a whole core hole. Its electron leaves the cell, the valence electrons relax, and the atoms and the other core electrons are held. The hole has no spin, and there is no spin–orbit coupling. Such an energy holds a constant of the PAW file, so only its shift is given, from a reference in the same supercell. Our own code aligns each cell with the perfect one by its far atoms' core levels, and takes out the potential of a charged defect's images, as Kumagai and Oba's point charges (Phys. Rev. B 89, 195205) in the crystal's calculated static permittivity. Bader charges are from critic2, with the smooth valence density summed in the whole density's basins, so they can differ from all-electron ones. The warm-ups start from neutral atoms' density, which in a charged cell draws a harmless warning from VASP's mixer (BRMIX).", "definitions": "A positive shift is to a higher binding energy. It's that between two peaks of one sample, with one Fermi level, in the limit of few defects. A defect that moves the Fermi level also moves all the peaks together, which isn't counted. A charged defect's own potential is counted, with no screening by free carriers or by a nearby defect of the other sign. The initial-state part is from the Kohn–Sham core level in the ground state, and the screening part is the rest, which is negative where the electrons screen the hole better than at the reference. The final state is the one that an SCF with a closed shell reached, and there are no satellites, widths or intensities. Few atoms lie beside a dilute defect, so a shift doesn't show that its peak could be seen. A small v is a vacancy.", "lab_check": "This method missed its lab check, whose mark was a mean miss of 25%. On 36 shifts of a host's atom with one or two known bonds changed, r²SCAN's mean miss was 0.63 eV, or 56% of the measured shifts' mean size (59% in HSE06 and 52% in PBEsol). Of the 34 that were measured at 0.3 eV or more, it gave 33 the right sign and 1 almost no shift, but it gave the smaller shift of Si–H in silicon the wrong sign. All are lines of O, C, Si, Ge or As, so no metal's line was checked, and none was measured at a lone defect in a bulk crystal. They are of the same bond at a surface, at an interface or in a film, where its strain, screening and charge differ. Our shift was too large in 13 of the 14 where our defect was charged (mostly O–H), and too small in 15 of the 22 where it was neutral. On 6 shifts between two forms of a guest, mostly in heavily doped or implanted samples, r²SCAN's mean miss was 2.55 eV (89%), with every sign right. Most of that miss is from two shifts in SiO₂ between forms of opposite charge, which it made about 2.5 times too large.", "known_error": "In our tests in r²SCAN, a cell about twice as large moved 35 shifts at 16 charged defects by a mean 0.02 eV (1.5% of their mean size) and at most 0.08, and 12 shifts at 6 neutral ones by a mean 0.04 eV (6%) and at most 0.15, at a deep defect in silicon. A cutoff of 600 eV with harder PAW files for the light elements moved 20 shifts by a mean 0.01 eV (0.7%). Like atoms' core levels in the perfect cells differ by up to 0.04 eV, and mostly by under 0.01, so a shift of under 0.1 eV means little. Searching 61 defects again, with three times the random moves, found a lower state at 7 of their 183 stable charges (4%).", "notes": ["With one k-point, atoms that should be alike beside a deep defect in silicon can differ in their places and shifts, and the most shifted of them is the one given. This host's narrow gap probably gives it the same error.", "This PAW file for As freezes the shallow 3d shell that holds the hole, which can put its shifts off, above all beside O or F. "], "lines": [{"line": "Sn 3d", "atom": "Sn1", "which": "the defect's own Sn", "neighbours_in_r²SCAN": "3 As at 2.66 to 2.73 Å and 1 In at 3.23 Å", "Bader_charge_in_r²SCAN_e": 0.53, "against": "the line of Sn_In(+1) in the same crystal", "note": "With the hole the far atoms feel only part of the charge that they do of a hole in the perfect crystal (74% in PBEsol). So some charge may have fallen towards that hole, or another final state may lie close by, and this shift is less sure.", "shift_eV": {"r²SCAN": -1.0, "HSE06": -1.0, "PBEsol": -0.91}, "agreement_between_methods": "The three methods agree on the sign. They span 0.09 eV, or 9% of their mean size.", "parts_in_r²SCAN_eV": {"initial_state": -0.96, "screening": -0.04}, "alignment_and_images_included_in_r²SCAN_eV": -0.2, "reference_sites_in_r²SCAN": [{"neighbours": "4 As at 2.62 Å", "Bader_charge_e": 0.81}]}, {"line": "In 3d", "atom": "In2", "which": "the In whose bonds the defect changes most, or one of several such, which is on or near a site of its own, 1.8 Å from the nearest part of the defect", "neighbours_in_r²SCAN": "3 As at 2.71 to 2.93 Å, 1 Ga at 2.90 Å and 1 Sn at 3.23 Å", "Bader_charge_in_r²SCAN_e": 0.55, "against": "the line of In in the perfect crystal", "shift_eV": {"r²SCAN": -0.1, "HSE06": -0.06, "PBEsol": -0.11}, "agreement_between_methods": "The three methods don't settle the sign, as at least one is within 0.1 eV of zero. They span 0.05 eV.", "parts_in_r²SCAN_eV": {"initial_state": 0.04, "screening": -0.14}, "alignment_and_images_included_in_r²SCAN_eV": -0.02, "reference_sites_in_r²SCAN": [{"neighbours": "4 As at 2.63 Å", "Bader_charge_e": 0.71}]}, {"line": "As 3d", "atom": "As6", "which": "the As whose bonds the defect changes most, or one of several such, which is on or near a site of its own, 2.7 Å from the nearest part of the defect", "neighbours_in_r²SCAN": "2 Ga at 2.49 to 2.50 Å, 1 In at 2.65 Å and 1 Sn at 2.73 Å", "Bader_charge_in_r²SCAN_e": -0.68, "against": "the line of As in the perfect crystal", "shift_eV": {"r²SCAN": 0.07, "HSE06": 0.06, "PBEsol": 0.05}, "agreement_between_methods": "The three methods agree that it's within 0.1 eV of zero. They span 0.02 eV.", "parts_in_r²SCAN_eV": {"initial_state": 0.17, "screening": -0.1}, "alignment_and_images_included_in_r²SCAN_eV": -0.02, "reference_sites_in_r²SCAN": [{"neighbours": "2 Ga at 2.48 Å and 2 In at 2.63 Å", "Bader_charge_e": -0.69}]}], "structure_in_r²SCAN": {"shape": "One Sn lies 0.42 Å from a 4-fold site of In, with 3 As at 2.66 to 2.73 Å and 1 In at 3.23 Å. A 4-fold site of As is empty, 2.26 Å from the Sn. Of the host's other atoms, these have drawn together: In–Ga from 4.17 to 2.90 Å.", "largest_force_eV_per_Å": 0.03, "triplet_above_the_closed_shell_at_this_structure_and_k_point_eV": 0.96, "references": {"Sn_In(+1)": "One Sn lies on a 4-fold site of In, with 4 As at 2.62 Å."}, "primitive_cell_Å": ["4.1530 0.0000 0.0000", "0.0000 4.1530 0.0000", "0.0000 0.0000 5.9224"], "supercell_matrix": [[3, -3, 0], [3, 3, 0], [0, 0, 3]], "nearest_image_Å": 17.6}, "run_times": ["r²SCAN relaxation in VASP, with core levels and a triplet's single point, 2 runs (215 to 216 atoms): 1,550 to 1,628 s each on 16 vCPUs (AMD EPYC).", "r²SCAN relaxation of the perfect cell in VASP, with core levels (216 atoms): 1,506 s on 16 vCPUs (AMD EPYC).", "r²SCAN single point in VASP, and its Bader charges in critic2, 3 runs (215 to 216 atoms): 728 to 1,049 s each on 16 vCPUs (AMD EPYC, Intel Xeon).", "r²SCAN single points without a core hole and with each, in VASP, from a semilocal warm-up, 5 runs (215 to 216 atoms): 1,099 to 2,804 s each on 16 vCPUs (AMD EPYC, Intel Xeon).", "HSE06 single point without a core hole, in VASP, from a semilocal warm-up, 5 runs (215 to 216 atoms): 2,007 to 3,449 s each on 16 vCPUs (AMD EPYC).", "HSE06 single point with a core hole, in VASP, from a semilocal warm-up, 6 runs (215 to 216 atoms): 1,855 to 3,336 s each on 16 vCPUs (AMD EPYC, Intel Xeon).", "PBEsol single points without a core hole and with each, in VASP, from a semilocal warm-up, 5 runs (215 to 216 atoms): 590 to 1,661 s each on 16 vCPUs (AMD EPYC, Intel Xeon).", "PBEsol single point without a core hole, in VASP, from a semilocal warm-up (216 atoms): 262 s on 16 vCPUs (AMD EPYC)."]}